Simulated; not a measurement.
{"formula": "USnCl6", "space_group": "P-31c", "property": "refractive index and optical absorption", "method": {"name": "r²SCAN+U by independent particles, moved to HSE06's gap, without excitons, local fields, phonons or spin–orbit coupling", "program": "dft", "known_error": "We have no test on magnets, and in our tests on 54 other crystals with direct gaps over 1.2 eV, it missed the refractive index measured below the gap by 3% on average."}, "notes": ["In a magnet one shift for all transitions is crude, and those within an ion's own shell, which colour many such crystals, are missing. With uranium, spin–orbit coupling could lower the edge by anything from almost nothing to about 1.2 eV, and no value from this spectrum is corrected for that. If p, d or f levels of uranium form a band edge, spin–orbit coupling mixes them, which can brighten a weak or forbidden transition, though not one that parity forbids. r²SCAN+U misplaces the f levels of uranium, so the transitions from or to them are unreliable.", "Spin–orbit coupling, which is left out, splits a partly filled f shell, and may change the gap and this spectrum markedly.", "The onsets share the error of HSE06's gap. We have no test on such magnets, and in our tests on four magnetic dioxides of actinides HSE06 missed the measured gap by 0.3 eV on average.", "The remaining notes are on the crystal's structure and ground state.", "The ground state's moments on uranium are the spins alone, without the orbital moments that spin–orbit coupling brings. The real moments on uranium, and their order, may be quite different, or they may vanish.", "In our tests on UO₂, CeO₂ and CeF₃, the gap in r²SCAN+U was about 1 to 3 eV too narrow (against the measured gaps in Chen and Kaltsoyannis, J. Phys. Chem. C 126, 11426, 2022; Lukens et al., Chemical Science, 2023; and Itoh et al., Journal of Luminescence, 2009).", "With spin–orbit coupling a gap in r²SCAN+U is usually too narrow, so it needn't be nearer the real one than the gap without.", "r²SCAN+U can choose the wrong magnetic order, or give one to a crystal that really has none."], "caution": "The crystal's structure or ground state is in some doubt; see the notes after the results.", "structure": {"cell": {"a": 6.685, "c": 12.716}, "sites": [["U", "2c", "1/3", "2/3", 0.25], ["Sn", "2b", 0, 0, 0], ["Cl", "12i", 0.0081, 0.351, 0.1285]], "relaxed_in": "r²SCAN+U (U = 1 eV on uranium)", "starting_structure": "a calculated one, made by putting other elements into a structure from the Materials Project or the Crystallography Open Database and relaxing it with the learned potential PET-OMat"}, "values": {"refractive_index_at_long_wavelengths": 1.93, "electronic_permittivity": 3.73, "refractive_index_at_589_nm": 2.0, "refractive_index_at_589_nm_by_polarisation": {"across c": 2.0, "along c": 2.02}, "birefringence_at_long_wavelengths": 0.02, "birefringence_at_589_nm": 0.023, "abbe_number": 14, "onset_of_direct_absorption_at_1_per_μm_eV": 2.84, "onset_above_band_gap_eV": 0.23, "onset_of_direct_absorption_at_10_per_μm_eV": 3.59, "direct_absorption_at_589_nm_per_μm": 0, "efficiency_of_an_ideal_solar_cell_0.5_μm_thick_by_direct_absorption_percent": 5.5}, "ground_state": {"method": "r²SCAN+U", "program": "dft", "energy_above_hull_meV_per_atom": 27, "magnetic_order": "ferromagnetic", "kind_of_order_is_decided_in_this_method": false}, "notes_on_the_results": {"notes": ["Every transition is moved up by 1.25 eV, which makes the least direct gap 2.76 eV, as in HSE06. The band gap in HSE06 is 2.61 eV, and without phonons nothing is absorbed between the two.", "The transition across r²SCAN+U's least direct gap, at Γ, is weak: its Kane energy 2|p|²/m is 0.03 eV, as a mean over polarisations (0.04 across c and 0.00 along c). That is summed over the 2 transitions within about 0.03 eV of the lowest. The first transition at that point whose mean Kane energy is 1 eV or more lies 1.95 eV higher.", "The polarisations' onsets lie close together: their spread, from where one reaches 1 per μm to where all do, is 0.03 eV.", "Up to 10 eV, the mean ε₂, smoothed by 0.1 eV, has peaks of 0.59 at 3.0 eV, 0.96 at 3.7 eV, 4.4 at 5.7 eV and 5.0 at 7.6 eV.", "Sunlight (AM1.5G) offers 4.9 mA/cm² above the band gap of 2.61 eV, of which a film 500 nm thick on a mirror, with no reflection at its front, absorbs 2.6 by direct transitions. With only the radiative loss of a perfect absorber with that gap, a film's efficiency would be 5.5%.", "The remaining notes are on the crystal's structure and ground state.", "The magnetic order is undecided, since the lowest states are too close to rank with confidence.", "The gap depends on the order: in r²SCAN+U and on the same k-points, another state, with opposed spins and no net moment, has a gap that is 0.16 eV wider."]}, "run_times": {"this_property": ["HSE06 single point with band energies, 2 runs (16 atoms, 18 k-points, bands at 2 k-points, spin-polarised): 85 s to 2.8 min each on 16 vCPUs.", "PBEsol+U single point, 2 runs (16 atoms, 12 k-points, spin-polarised): 17 to 19 s each on 4 vCPUs (Intel Xeon).", "PBEsol+U search for the lowest filling of the orbitals (16 atoms, 12 k-points, spin-polarised, light settings): 71 s on 4 vCPUs (Intel Xeon).", "r²SCAN+U single point with independent-particle optics, 2 runs (16 atoms, 108 k-points, spin-polarised): 18 s (1 k-point for the optics, 55 empty bands) and 13 min (110 empty bands, k·p interpolation between the k-points) on 16 vCPUs.", "Together these used 4.7 vCPU-hours."]}}